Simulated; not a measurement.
{"formula": "MgF2", "space_group": "Pbcn", "property": "point defect", "of": {"defect": "interstitial F"}, "method": {"name": "r²SCAN supercell at one k-point, searched from several starting structures in PBEsol, relaxed in VASP, given its energies by single points in our DFT code, corrected for its size, and set against HSE06's band edges", "program": "VASP 6.6.1 for the supercells' structures, with our DFT code for their energies, our DFT code for the band edges and the permittivity, and pydefect 0.10.1 for the correction", "known_error": "This sort of defect wasn't checked systematically, but donors' levels deeper than 0.1 eV were 0.4 eV from measured ones on average, and anion vacancies' 0.6 eV; formation energies were 0.5 eV off for Schottky and Frenkel pairs, nearly all in halides, and a like calculation of neutral oxygen vacancies was 0.8 eV off. All those tests but the oxygen vacancies' had VASP's energies for the supercells, and not our DFT code's. The cells weren't relaxed again in our DFT code, which would usually change the energies only slightly. A capture's relaxation and emission peak are more sensitive to that."}, "notes": ["Charges from +1 to −1 were calculated, in a supercell of 96 atoms whose images lie 10.7 Å apart. There, at one mean-value k-point, away from Γ, VASP relaxed twelve defect structures with PBEsol, and then, with r²SCAN, the best at each charge that the defect held. A relaxation stops, often at its first step in the second functional, once it is predicted to gain under 4 meV more in the first or 8 meV in the second, and that gain is counted. One that runs out of steps may have up to 50 meV left. The size correction (after Kumagai and Oba) uses a static permittivity of 5.3 to 5.5 by axis.", "The remaining notes are on the crystal's structure and ground state.", "The gap of a halide in r²SCAN is typically 25 to 35% too narrow, by our tests."], "values": {"host_band_gap_eV": 9.66, "stable_charges": [1, 0, -1], "transition_levels": [{"charges": "+1/0", "above_valence_band_eV": 1.3, "below_conduction_band_eV": 8.36}, {"charges": "0/-1", "above_valence_band_eV": 3.11, "below_conduction_band_eV": 6.55}], "formation_energy_with_fermi_level_at_valence_band_top_eV": {"+1": 1.51, "0": 2.81, "-1": 5.92}, "formation_energy_with_fermi_level_in_mid_gap_eV": 1.09, "growth_for_these_energies": {"favours_the_defect": "most", "chemical_potentials_from_elements_at_0_K_eV": {"F": -1.09}, "in_equilibrium_with": ["F₂ gas at 1000 K and 1 bar"]}, "opposite_growth": {"chemical_potentials_from_elements_at_0_K_eV": {"F": -5.74}, "in_equilibrium_with": ["elemental Mg"], "adds_to_formation_energy_eV": 4.65}, "unpaired_electrons": {"+1": 0, "0": 1, "-1": 0}, "capture_of_a_carrier": {"charge_before": 0, "captures": "electron", "zero_phonon_line_eV": 6.55, "relaxation_energy_eV": 2.73, "mean_phonon_energy_meV": 56, "huang_rhys_factor": 48.9, "classical_barrier_to_nonradiative_capture_eV": 1.34, "emission_peak_if_radiative_eV": 3.82, "emission_width_at_300_K_eV": 1.03}}, "structure": {"cell": {"a": 4.582, "b": 5.554, "c": 5.045}, "sites": [["Mg", "4c", 0, 0.1565, 0.25], ["F", "8d", 0.2297, 0.1151, 0.5822]], "relaxed_in": "r²SCAN", "starting_structure": "a calculated one from the Materials Cloud three-dimensional crystals database, as copied in the data set Massive Atomic Diversity"}, "ground_state": {"method": "r²SCAN", "program": "our DFT code", "energy_above_hull_meV_per_atom": 7, "magnetic_order": "none"}, "notes_on_the_results": {"notes": ["Aligned by the mean electrostatic potential, HSE06's valence-band top lies 1.11 eV below r²SCAN's, and its conduction-band bottom 0.31 eV above r²SCAN's, whose gap is 8.25 eV with the supercell's settings. Unless it is said below, a deep level stays put while those edges move, so its depth changes by that edge's shift.", "The formation energies and levels are from single points in our DFT code with r²SCAN, at the same k-point, on the structures that VASP relaxed: the perfect cell's and the defect's at charges of +1, 0 and −1. The elements' energies are our DFT code's too, as the chemical potentials are. The structures, the spins, the orbitals that decide which states count and the relaxation that follows a capture are VASP's. So are r²SCAN's own gap and band edges above, and the energy by which the perfect crystal traps a carrier, which therefore compares only roughly with the energies here.", "At a charge of −1, it has 4 Mg at 2.05 to 2.47 Å and 4 F at 2.23 to 2.44 Å, and 2 F atoms have moved 0.7 to 0.8 Å away from it. At a charge of 0, with one unpaired electron and 78% of the atoms' spin on two F, it has 2 F at 1.93 to 2.04 Å and 1 Mg at 2.00 Å, and one F atom has moved 0.7 Å away from it. At a charge of +1, it has 2 F at 1.73 Å and 1 Mg at 2.07 Å.", "From its element at 0 K, whatever else that would form, it costs 1.09 eV less.", "At a charge of 0 the defect can capture an electron from the conduction-band bottom, which frees 6.55 eV. The atoms then move, by 4.0 amu^½ Å in mass-weighted distance, and give 2.73 eV to phonons, so the emission peaks at 3.82 eV. Of that relaxation, 0.70 eV is the correction for the cell's size, mostly for the ions' polarisation beyond it. The motion and its forces are only those within the cell. By the forces that set off that motion, the phonons' mean energy is 56 meV, and so the Huang–Rhys factor is 49. That makes the band 0.92 eV wide at half its height in the cold, and 1.03 eV at 300 K. The two states' parabolas cross 1.3 eV up, which is the classical barrier to capture without light. Any error in HSE06's gap passes into these energies. Stiff modes rule the phonons' mean energy, so the Huang–Rhys factor is a lower bound. In our tests in GaN, this method's emission peaks were 0.15 to 0.9 eV too low.", "F₂ is taken as no richer than at 1000 K and 1 bar, and all else is at 0 K. With the Fermi level less than 3.74 eV below the conduction-band bottom its energy is below zero, so it would form until it had pushed the Fermi level back.", "By this method, the last hole at a charge of +1 is bound hardly more deeply, if at all, than one that traps itself in the perfect crystal, which gains 1.80 eV with its self-interaction avoided. So it may belong or pass to the host, and that charge may not be stable. Each charge's spin was chosen in PBEsol, at a k-point that splits degenerate levels, so a higher one may be the true one. Only the nearest neighbours are listed, so longer bonds may be left out. HSE06 often makes so wide a gap too narrow, by a few tenths of an eV or, in the widest, by over 2 eV, so levels may lie further from one edge or both than is given, and one just inside the true gap may be missed. The edges' error also passes into the formation energies of charged states, and of those with a shallow or localised carrier.", "The remaining notes are on the crystal's structure and ground state.", "The crystal lies 7 meV per atom above another structure of this formula, one from the Materials Project in space group P4_2/mnm."]}, "run_times": {"this_property": ["Our DFT code, r²SCAN single point, 5 runs: from 3 s (12 atoms, 72 k-points) to 70 s (97 atoms, 1 k-point, spin-polarised) on 4 vCPUs, summing to 2.8 min.", "Our DFT code, HSE06 single point with band energies (12 atoms, 54 k-points, bands at 1 k-point): 17 s on 16 vCPUs (AMD EPYC).", "Our DFT code, r²SCAN single point with band energies (12 atoms, 192 k-points, bands at 4 k-points): 9 s on 4 vCPUs (AMD EPYC).", "Our DFT code, r²SCAN DFPT Γ-point phonons, permittivity and Born charges with their ground state (12 atoms, 72 k-points, further k-points of its own for the field's response): 13 s on 16 vCPUs (AMD EPYC).", "pydefect, finite-size charge corrections, 14 runs: 2 to 3 s each on 4 vCPUs (AMD EPYC), summing to 39 s.", "Its runs, timed or not, include those on the perfect crystal, and any on an element, but not those behind its hull of competing phases."]}}